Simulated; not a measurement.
{"material": "amorphous SiO₂/largely crystalline HfO₂ with an oxide layer of 50% Be and 50% Ti", "family": "dipole layers between amorphous silica and largely crystalline hafnia", "design": {"dopant": "Ti", "codopant": "Be", "share": 50}, "added_cations_1e14_per_cm2": {"Be": 3.63, "Ti": 3.63}, "method": "Learned potentials made this structure. NEP89 quenched the two films, and PET-MAD relaxed them, and then, with every mass set to 25 u, melted the middle of the stack at 5000 K, held it at 3200 K for 4.5 ps, cooled it to 1400 K in 9 ps and then to 100 K, and relaxed it. r²SCAN at 500 eV (PAW, Γ point, dipole correction) then relaxed it for up to 12 steps, towards 0.12 eV/Å. Atoms tagged 0 stayed where the potentials put them, and those tagged 2 moved as one body. The undoped stacks' and crystalline oxides' values were calculated beforehand in the DFT code, with the same PAW files. A threshold shift is the vacuum step of a blank, which is the same stack with a layer of HfO₂, less this stack's.", "check_against_measurements": "This method missed its check: for six elements, differences between mean shifts were 0.32 V off, where 0.25 was allowed and predicting no change gives 0.44. That supports a large change's direction, and not its size. The other quantities are unchecked. No measured shift was compared for Be. Measured with Ti alone, in other stacks: about +0.25 V for 1 nm of its oxide (Maeng et al., Applied Physics Letters 96, 082905, 2010).", "limits": "There is no silicon channel, gate metal or fixed charge, and the layer was put at the interface by hand. The potentials have no explicit long-range electrostatics. PET-MAD's energies favour large dipoles more than r²SCAN's do, so it probably exaggerates differences between layers. The slab's free faces can set its gap. The melt's height is fixed by an assumed volume for each oxide, which the added thickness mostly repeats.", "note": "This is one small glass. Its step scatters from glass to glass by 0.6 to 1.2 V, depending on the layer, so only the mean of many is a prediction. A state's shares are as the DFT code divides it among the atoms, and another division would give other shares.", "zero_of_the_shifts": "The blank only adds HfO₂ to HfO₂, which should shift nothing, yet its vacuum step lies 0.26 ± 0.05 V from that of the stack with no layer, for an unknown cause. So the zero of these shifts is unsure by about that much, and those from the blank were mostly more negative than the measured ones.", "threshold_shift_of_all_cells_V": {"mean": 0.081, "standard_error": 0.068, "cells": 128, "mean_from_the_stack_with_no_layer": 0.345}, "r2SCAN": {"vacuum_step_hafnia_less_silica_eV": -2.176, "slab_gap_eV": 2.996, "highest_filled_state_shares": {"Si": 0.03, "O": 0.93, "Hf": 0.0, "Ti": 0.02, "Be": 0.01}, "lowest_empty_state_shares": {"Si": 0.0, "O": 0.24, "Hf": 0.05, "Ti": 0.71, "Be": 0.0}, "threshold_shift_V": 0.084, "largest_force_left_eV_per_angstrom": 0.043, "dopants": {"Be": {"effective_coordination_number": 2.96, "oxygen_bond_angstrom": 1.561, "share_of_its_oxygens_on_Si": 0.75, "share_of_its_oxygens_on_Hf": 0.17}, "Ti": {"effective_coordination_number": 4.01, "oxygen_bond_angstrom": 1.854, "share_of_its_oxygens_on_Si": 0.47, "share_of_its_oxygens_on_Hf": 0.35}}, "Si_O_Si_bridges": 39, "oxygens_on_one_Si": 18, "O_O_bonds": 0}, "structure_from_the_learned_potentials": {"cell_angstrom": [10.5, 10.5, 28.0], "elements": "Si O Si Si Si O O O O Si O O Si O O O O O Si O O Si O O Si Si O Si O Si O O O O Si O O Si O Si O O O Si Si O Si Si Si O Si O O O Si O O O O O O O O Si O O O O O Si O O O Hf Hf Hf Hf Hf Hf O Hf O Hf O O O O O Hf Hf O O O O Hf O O O Hf O O O O O Hf O O O O Hf Hf Hf Hf O O O O O O O O Hf O Hf O O O Hf O O O O Hf O O O O Hf O Hf O O Hf O O Ti O O O O Ti O O Be Be Be O Be Ti O O O Ti O", "tags": "11110110001110111110001100100110001001000111100100111100011001000011011112122121111121212221122221111212121121221211221111211221112211222222122211111111111111111111", "positions_angstrom": [[5.782, 9.556, 13.747], [0.965, 1.491, 13.264], [6.272, 9.468, 10.931], [2.205, 7.119, 9.354], [8.864, 7.868, 6.235], [10.066, 10.267, 11.628], [1.324, 5.795, 9.798], [5.533, 2.681, 6.572], [7.373, 4.471, 5.932], [2.384, 2.802, 8.788], [2.125, 9.126, 13.132], [9.433, 4.313, 10.072], [8.648, 8.577, 14.194], [10.433, 10.126, 8.463], [8.709, 7.846, 12.78], [8.891, 1.27, 9.686], [9.404, 7.598, 10.214], [3.17, 1.607, 9.561], [8.077, 7.505, 9.327], [9.747, 3.645, 5.283], [7.304, 3.575, 8.376], [9.928, 2.061, 5.663], [5.738, 8.804, 12.3], [0.69, 7.022, 12.42], [4.35, 5.27, 8.692], [6.373, 3.944, 7.083], [2.41, 7.98, 10.712], [0.784, 9.171, 7.451], [3.167, 4.187, 8.573], [2.208, 7.691, 12.314], [0.374, 5.09, 14.502], [6.188, 0.344, 5.553], [8.029, 0.079, 7.399], [1.421, 7.861, 8.136], [0.543, 4.516, 10.38], [2.064, 2.247, 7.324], [4.922, 0.519, 7.906], [5.688, 3.509, 10.873], [10.311, 8.581, 6.314], [8.949, 4.845, 6.065], [3.718, 6.763, 8.772], [1.631, 9.157, 18.546], [4.639, 8.635, 14.535], [8.402, 4.658, 8.87], [4.674, 1.018, 9.427], [1.906, 10.106, 6.768], [2.13, 1.106, 6.191], [8.843, 0.742, 11.225], [5.07, 1.144, 6.406], [5.334, 5.141, 7.424], [4.902, 2.21, 13.73], [4.976, 10.238, 10.337], [5.626, 2.24, 9.861], [7.576, 5.958, 9.292], [7.746, 10.481, 5.793], [3.649, 1.097, 5.608], [9.071, 6.394, 5.56], [5.003, 4.8, 10.137], [7.225, 3.944, 11.09], [9.815, 1.931, 7.292], [0.899, 1.515, 5.192], [5.163, 3.014, 12.32], [9.45, 4.824, 7.622], [9.256, 0.728, 8.231], [8.181, 7.773, 7.72], [7.981, 8.925, 5.353], [3.33, 6.818, 13.039], [5.42, 0.631, 13.682], [8.751, 1.072, 5.076], [0.185, 3.899, 15.511], [6.846, 8.408, 9.875], [1.155, 3.162, 9.767], [3.65, 8.952, 17.043], [7.056, 9.217, 22.495], [6.811, 4.698, 15.136], [8.806, 6.633, 21.396], [5.303, 1.381, 21.394], [3.539, 4.987, 18.807], [5.303, 6.63, 21.397], [9.154, 3.322, 15.69], [7.054, 4.978, 18.789], [7.023, 1.162, 17.272], [8.663, 2.404, 17.44], [5.33, 3.815, 19.059], [1.802, 0.012, 22.864], [8.704, 6.375, 19.201], [0.058, 5.224, 20.917], [9.033, 9.226, 18.462], [0.055, 9.22, 22.496], [1.803, 6.631, 21.4], [0.051, 10.474, 20.912], [1.859, 1.119, 19.244], [3.57, 1.209, 17.303], [3.552, 10.469, 20.91], [0.055, 3.967, 22.498], [7.055, 2.494, 21.106], [1.802, 2.818, 22.921], [3.622, 3.689, 17.215], [8.616, 7.562, 17.348], [2.042, 0.197, 15.195], [6.915, 3.708, 17.098], [8.806, 8.068, 22.923], [1.325, 2.727, 15.508], [5.303, 0.01, 22.866], [7.033, 10.254, 18.737], [0.055, 7.75, 21.106], [0.004, 1.444, 17.447], [8.879, 3.889, 18.773], [8.802, 0.01, 22.87], [3.513, 10.279, 18.712], [8.805, 1.382, 21.395], [3.555, 9.217, 22.494], [0.05, 10.494, 18.833], [1.804, 8.071, 22.924], [8.717, 1.111, 19.274], [9.803, 9.72, 14.374], [7.056, 10.467, 20.91], [3.553, 7.743, 21.108], [6.916, 8.788, 17.285], [8.804, 7.517, 15.421], [7.214, 9.34, 14.422], [5.258, 2.443, 17.538], [0.054, 2.502, 21.103], [1.905, 2.532, 17.509], [3.503, 6.462, 17.376], [7.055, 7.744, 21.107], [8.801, 5.26, 22.867], [5.244, 7.669, 17.611], [5.206, 9.09, 19.055], [5.528, 6.027, 14.623], [5.304, 2.818, 22.92], [3.55, 5.217, 20.914], [0.121, 5.238, 18.804], [5.356, 6.377, 19.224], [7.052, 5.218, 20.912], [3.553, 2.494, 21.106], [5.302, 5.259, 22.87], [3.553, 3.966, 22.497], [8.806, 2.818, 22.923], [1.801, 1.383, 21.392], [5.314, 1.111, 19.19], [5.304, 8.069, 22.92], [7.054, 3.966, 22.495], [1.804, 5.261, 22.877], [8.029, 4.571, 13.566], [8.709, 3.836, 12.093], [0.536, 4.29, 17.079], [5.768, 2.988, 14.927], [0.108, 6.897, 17.561], [1.82, 3.85, 19.086], [2.813, 9.175, 15.111], [1.67, 7.928, 15.747], [1.858, 6.391, 19.272], [9.736, 7.636, 11.71], [4.551, 6.993, 13.944], [0.52, 5.592, 13.113], [7.413, 0.02, 11.377], [2.008, 1.759, 14.432], [0.564, 10.349, 13.205], [6.958, 6.218, 17.134], [0.232, 4.514, 11.989], [8.857, 2.058, 12.193], [1.912, 7.58, 17.502], [3.396, 2.243, 14.094]]}, "structure_after_r2SCAN": {"cell_angstrom": [10.5, 10.5, 28.0], "elements": "Si O Si Si Si O O O O Si O O Si O O O O O Si O O Si O O Si Si O Si O Si O O O O Si O O Si O Si O O O Si Si O Si Si Si O Si O O O Si O O O O O O O O Si O O O O O Si O O O Hf Hf Hf Hf Hf Hf O Hf O Hf O O O O O Hf Hf O O O O Hf O O O Hf O O O O O Hf O O O O Hf Hf Hf Hf O O O O O O O O Hf O Hf O O O Hf O O O O Hf O O O O Hf O Hf O O Hf O O Ti O O O O Ti O O Be Be Be O Be Ti O O O Ti O", "tags": "11110110001110111110001100100110001001000111100100111100011001000011011112122121111121212221122221111212121121221211221111211221112211222222122211111111111111111111", "positions_angstrom": [[5.667, 9.733, 13.757], [0.873, 1.842, 13.111], [6.224, 9.466, 10.938], [2.23, 7.166, 9.352], [8.864, 7.868, 6.235], [10.078, 10.334, 11.595], [1.352, 5.853, 9.806], [5.533, 2.681, 6.572], [7.373, 4.471, 5.932], [2.384, 2.802, 8.788], [2.102, 9.386, 13.043], [9.473, 4.327, 10.047], [8.597, 8.986, 14.153], [10.433, 10.126, 8.463], [8.684, 8.182, 12.788], [8.869, 1.296, 9.67], [9.346, 7.736, 10.216], [3.143, 1.592, 9.564], [8.04, 7.532, 9.325], [9.747, 3.645, 5.283], [7.304, 3.575, 8.376], [9.928, 2.061, 5.663], [5.645, 8.908, 12.352], [0.634, 7.286, 12.342], [4.35, 5.27, 8.692], [6.373, 3.944, 7.083], [2.447, 8.084, 10.673], [0.784, 9.171, 7.451], [3.167, 4.187, 8.573], [2.165, 7.914, 12.278], [0.173, 5.528, 14.405], [6.188, 0.344, 5.553], [8.029, 0.079, 7.399], [1.421, 7.861, 8.136], [0.578, 4.574, 10.371], [2.064, 2.247, 7.324], [4.922, 0.519, 7.906], [5.707, 3.522, 10.827], [10.311, 8.581, 6.314], [8.949, 4.845, 6.065], [3.718, 6.763, 8.772], [1.438, 9.75, 18.449], [4.625, 8.768, 14.64], [8.4, 4.66, 8.869], [4.645, 1.01, 9.418], [1.906, 10.106, 6.768], [2.13, 1.106, 6.191], [8.805, 0.762, 11.2], [5.07, 1.144, 6.406], [5.334, 5.141, 7.424], [4.748, 2.381, 13.704], [4.935, 10.235, 10.335], [5.59, 2.235, 9.857], [7.601, 5.968, 9.314], [7.746, 10.481, 5.793], [3.649, 1.097, 5.608], [9.071, 6.394, 5.56], [5.005, 4.818, 10.136], [7.262, 3.898, 10.946], [9.815, 1.931, 7.292], [0.899, 1.515, 5.192], [5.217, 3.099, 12.313], [9.45, 4.824, 7.622], [9.256, 0.728, 8.231], [8.181, 7.773, 7.72], [7.981, 8.925, 5.353], [3.238, 7.042, 13.075], [5.067, 0.746, 13.715], [8.751, 1.072, 5.076], [-0.01, 4.349, 15.414], [6.764, 8.367, 9.903], [1.183, 3.2, 9.797], [3.477, 9.552, 16.951], [6.86, 9.812, 22.415], [6.766, 4.784, 14.887], [8.61, 7.228, 21.316], [5.108, 1.976, 21.313], [3.357, 5.578, 18.723], [5.108, 7.226, 21.317], [8.935, 3.805, 15.595], [6.843, 5.587, 18.706], [6.847, 1.763, 17.234], [8.484, 2.97, 17.411], [5.15, 4.402, 18.94], [1.607, 0.607, 22.784], [8.529, 6.96, 19.148], [-0.137, 5.82, 20.837], [8.833, 9.815, 18.45], [-0.14, 9.815, 22.416], [1.608, 7.226, 21.32], [-0.144, 11.069, 20.832], [1.674, 1.712, 19.158], [3.375, 1.778, 17.19], [3.357, 11.064, 20.829], [-0.14, 4.563, 22.418], [6.86, 3.09, 21.026], [1.607, 3.413, 22.841], [3.412, 4.267, 17.136], [8.405, 8.153, 17.334], [1.943, 0.579, 14.994], [6.739, 4.311, 16.971], [8.61, 8.664, 22.843], [1.125, 3.164, 15.4], [5.108, 0.605, 22.786], [6.837, 10.848, 18.673], [-0.14, 8.345, 21.025], [-0.193, 1.995, 17.373], [8.674, 4.49, 18.694], [8.607, 0.606, 22.79], [3.331, 10.872, 18.62], [8.61, 1.977, 21.315], [3.36, 9.813, 22.414], [-0.138, 11.065, 18.766], [1.609, 8.666, 22.844], [8.536, 1.717, 19.208], [9.736, 10.147, 14.327], [6.861, 11.063, 20.83], [3.358, 8.339, 21.028], [6.733, 9.429, 17.214], [8.698, 8.003, 15.439], [7.153, 9.762, 14.331], [5.061, 3.02, 17.416], [-0.141, 3.097, 21.023], [1.716, 3.102, 17.433], [3.326, 7.052, 17.3], [6.86, 8.339, 21.026], [8.606, 5.855, 22.787], [5.071, 8.269, 17.537], [5.013, 9.686, 18.986], [5.527, 6.156, 14.454], [5.109, 3.413, 22.84], [3.355, 5.812, 20.834], [-0.069, 5.791, 18.716], [5.119, 6.967, 19.173], [6.857, 5.813, 20.832], [3.358, 3.09, 21.026], [5.107, 5.854, 22.79], [3.358, 4.561, 22.417], [8.611, 3.414, 22.843], [1.606, 1.978, 21.312], [5.097, 1.708, 19.096], [5.109, 8.664, 22.84], [6.859, 4.561, 22.415], [1.609, 5.856, 22.796], [7.99, 4.678, 13.337], [8.735, 3.846, 11.969], [0.312, 4.781, 16.979], [5.642, 3.108, 14.924], [-0.072, 7.456, 17.517], [1.614, 4.442, 19.0], [2.748, 9.56, 15.023], [1.526, 8.414, 15.667], [1.683, 6.975, 19.193], [9.695, 7.955, 11.689], [4.502, 7.17, 13.924], [0.415, 5.861, 12.982], [7.386, 0.016, 11.34], [1.855, 2.182, 14.315], [0.56, 10.668, 13.166], [6.732, 6.913, 17.191], [0.243, 4.661, 11.969], [8.794, 2.066, 12.184], [1.714, 8.142, 17.449], [3.249, 2.668, 13.988]]}, "run_times": ["melt and quench of 2 cells with the learned potential PET-MAD, 64 runs (164 atoms): 2,217 to 6,527 s each on 4 vCPUs (AMD EPYC, Intel Xeon).", "r²SCAN relaxation, 128 runs (164 atoms): 104 to 839 s each on 16 vCPUs (AMD EPYC, Intel Xeon).", "HSE06 single point, 4 runs (164 atoms): 380 to 562 s each on 16 vCPUs (AMD EPYC)."]}